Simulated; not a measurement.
{"formula": "CsEuBr3", "space_group": "Pnma", "property": "magnetic ground state among collinear orders", "method": {"name": "r²SCAN+rVV10", "program": "dft", "known_error": "On compounds whose moments are Eu's in our tests, it told rightly whether a magnet has a net moment or is an antiferromagnet in 40 of 65, gave a net moment to 25 of the 51 antiferromagnets, and gave moments to all 6 that have no magnetic order. Its competing phases and elements may have used one too. Put on one zero, their energies agreed within 0.13 meV per atom in nine of ten, but about one magnetic run in fifty ended in another state."}, "notes": ["The moments are spins alone, and a site's is that within a sphere whose radius is about 0.4 of its atom's shortest bond.", "r²SCAN can make the volume of a compound of divalent Eu 5% too small.", "r²SCAN puts europium's filled 4f states too high, so the real gap may be much wider than r²SCAN's."], "caution": "Some of these results are doubtful; see the notes after them.", "structure": {"cell": {"a": 8.345, "b": 11.693, "c": 8.01}, "sites": [["Cs", "4c", 0.0612, 0.25, 0.4818], ["Eu", "4a", 0, 0, 0], ["Br", "4c", 0.4924, 0.25, 0.5681], ["Br", "8d", 0.1998, 0.5352, 0.6959]], "relaxed_in": "r²SCAN+rVV10", "starting_structure": "a measured one from the Crystallography Open Database"}, "values": {"magnetic_order": "ferromagnetic", "kind_of_order_is_decided_in_this_method": false, "net_moment_μB_per_formula_unit": 7.0, "magnetisation_T": 0.42, "site_moments_μB": {"Eu": 6.89}, "list_of_orders": [{"order": "parallel spins", "energy_meV_per_magnetic_atom": 0}, {"order": "spins opposed in none of the Eu–Eu pairs at 5.78 Å and half at 5.85 Å", "energy_meV_per_magnetic_atom": 0.3}, {"order": "spins opposed in none of the Eu–Eu pairs at 5.78 Å and all at 5.85 Å", "energy_meV_per_magnetic_atom": 0.6}, {"order": "spins opposed in half of the Eu–Eu pairs at 5.78 Å and none at 5.85 Å", "energy_meV_per_magnetic_atom": 0.7}, {"order": "spins opposed in all of the Eu–Eu pairs at 5.78 Å and all at 5.85 Å", "energy_meV_per_magnetic_atom": 1.7}]}, "measured": ["The measured magnetic order is antiferromagnetic, by magnetic susceptibility and heat capacity, on a polycrystal, at low temperature (Straus et al., arXiv:2207.14330, 2022).", "A real order can be non-collinear, or repeat over a longer distance than any of the few arrangements that are calculated."], "ground_state": {"method": "r²SCAN+rVV10", "program": "dft", "energy_above_hull_meV_per_atom": 19}, "notes_on_the_results": {"notes": ["By their coarse meshes of k-points, the list's energies can be several meV off.", "The magnetic order is undecided, since the lowest states are too close to rank with confidence. One of them has opposed spins and no net moment, and the values are for another. The pairs that Br bridges at over 140° are Eu–Br–Eu at 5.78 Å (152°) and 5.85 Å (159°).", "This is the lowest state found from nine collinear starts. The list's distances and energies, per Eu, are from rougher runs with fewer k-points, on the structure relaxed from parallel spins. With the full k-points, and relaxed only where that promised a gain, the best other state of short period lies 0.6 meV per Eu higher. An order that turns over less often, as with two layers up and two down, lies closer to parallel spins, at +0.3 meV per Eu with the full k-points, but isn't counted as the best other state. The gap depends on the order: in r²SCAN+rVV10 and on the same k-points, another state, with opposed spins and no net moment, has a gap that is 0.08 eV wider. In the rougher runs, an opposed order at +1.7 meV per Eu has a gap in r²SCAN+rVV10 that is 0.15 eV wider than parallel spins'. The list leaves out further states, from +0.9 up."]}}